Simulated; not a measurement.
{"formula": "Y6SnSb2", "space_group": "P-62m", "property": "Mössbauer parameters", "of": {"nucleus": "119Sn"}, "method": {"name": "r²SCAN+rVV10", "program": "our DFT code", "known_error": "In our tests its isomer shifts missed 27 measured ones by 0.12 mm/s on average, and its splittings were typically a quarter off, and too large for tin(II)."}, "notes": ["The parameters are for atoms at rest. Velocities are for the γ ray of 23.87 keV. The splitting has the sign of eQVzz, for the excited level's tabulated quadrupole moment Q of −132 mb (Stone, IAEA, INDC(NDS)-0833, 2021).", "The hyperfine field rests on the calculated magnetic order, leaves out its orbital and dipolar parts, and isn't given as a value. At Sb in Pd₂MnSb it was 15% too large (Phys. Rev. C 13, OSTI 7362589).", "The isomer shift is against CaSnO₃ or SnO₂, from the density at the nucleus by a straight line that is fitted to the measured shifts of 27 sites. How well it ranks similar crystals hasn't been tested.", "Spin–orbit coupling is left out, which can move the gradients at and beside Sn and Sb. In our tests it moved some heavy elements' by next to nothing, and Bi's in Bi₂Se₃ by over half.", "The gradients are those of the magnetic state, whose order, uneven filling of the orbitals or slight distortion can give a site a gradient or an asymmetry that the structure's symmetry forbids.", "The remaining notes are on the crystal's structure and ground state.", "r²SCAN+rVV10 can give a metal moments that are too large, or that the real one lacks, and can choose the wrong order."], "caution": "The crystal's structure or ground state is in some doubt; see the notes after the results.", "values": {"sites": {"Sn": {"isomer_shift_mm_per_s": 1.77, "quadrupole_splitting_mm_per_s": 1.02, "Vzz_1e21_V_per_m2": -12.4, "asymmetry": 0.03, "Vzz_axis": "along c", "contact_hyperfine_field_T": null}}}, "structure": {"cell": {"a": 8.236, "c": 4.36}, "sites": [["Y", "3f", 0.4065, 0, 0], ["Y", "3g", 0.7439, 0, 0.5], ["Sn", "1a", 0, 0, 0], ["Sb", "2d", "1/3", "2/3", 0.5]], "relaxed_in": "r²SCAN+rVV10", "starting_structure": "a calculated one from the Alexandria database"}, "ground_state": {"method": "r²SCAN+rVV10", "program": "our DFT code", "energy_above_hull_meV_per_atom": 33, "magnetic_order": "ferromagnetic", "kind_of_order_is_decided_in_this_method": false}, "repeats": [{"of": "a Mössbauer calculation", "report": ["Where the record gives no value, any figure that this repeat has for it isn't a value either.", "Mössbauer parameters of ¹¹⁹Sn, by VASP in r²SCAN+rVV10, for the crystal at rest. Every atom is held where it was in our DFT code's calculation of the quadrupole splitting.", "Sn: quadrupole splitting +1.06 mm/s, from Vzz = −12.8 along c and η = 0.04.", "Vzz is in 10²¹ V/m², and the splitting is for Q = −132 mb.", "Spin–orbit coupling is left out, which can move the gradients at and beside Sn and Sb.", "By ABINIT in r²SCAN, with every atom held where it was in our DFT code's calculation, the isomer shift of ¹¹⁹Sn is +1.78 mm/s at Sn. ABINIT freezes the core electrons, so it has a straight-line calibration of its own, which misses 27 measured sites by 0.12 mm/s on average.", "ABINIT's shift is for our DFT code's structure, and comes from a line of its own, fitted to nearly the same measured crystals. It leaves out the dispersion correction. The number of sites follows from the structure, which the repeat holds, so it isn't checked."]}], "notes_on_the_results": {"notes": ["At Sn the calculation gives a contact hyperfine field of −3.3 T, counted as positive along the crystal's net spin moment.", "By Löwdin's projections, Sn's valence shell holds 1.30 s and 3.31 p electrons, of which the p orbital along the axis of Vzz holds 1.12 electrons, and the two across it 1.10 each on average. These counts move charge from anions to cations, so they compare only between sites with like neighbours, and to about 0.03 electron. In our tests an imbalance of under 0.2 electron followed the gradient poorly. In a few test crystals an s electron was worth about +3.6 mm/s of shift, and a p electron −0.4.", "The remaining notes are on the crystal's structure and ground state.", "The magnetic order is undecided, since the lowest states are too close to rank with confidence.", "In its magnetic order, a distortion strains the crystal by up to 0.3% and shifts atoms by up to 0.03 Å, which is averaged out in the structure that is given."]}, "run_times": {"this_property": ["Our DFT code, r²SCAN+rVV10 single point with electric field gradients, 2 runs (9 atoms, spin-polarised): 80 s (792 k-points) and 1.9 min (1,600 k-points) on 16 vCPUs (AMD EPYC).", "Our DFT code, r²SCAN+rVV10 single point (9 atoms, 432 k-points, spin-polarised): 62 s on 16 vCPUs (AMD EPYC).", "Together these used 68 vCPU-minutes."]}}